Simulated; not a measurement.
{"formula": "La4NiFe3O12", "space_group": "P-1", "property": "magnetic ground state among collinear orders", "method": {"name": "r²SCAN+U (U = 2.4 eV on Ni and 2.5 eV on Fe)", "program": "dft", "known_error": "On oxides and halides with a U in our tests, it told rightly whether a magnet has a net moment or is an antiferromagnet in 158 of 184, missed measured ordered moments by 0.3 μB on average, and gave an order to 10 of 11 that really have none. Its competing phases and elements may have used one too. Put on one zero, their energies agreed within 0.13 meV per atom in nine of ten, but about one magnetic run in fifty ended in another state."}, "notes": ["The moments are spins alone, and a site's is that within a sphere whose radius is about 0.4 of its atom's shortest bond.", "A label such as Fe1 counts that element's sites, in the structure's order.", "The polarisation is averaged over about 0.1 eV."], "caution": "Some of these results are doubtful; see the notes after them.", "structure": {"cell": {"a": 5.538, "b": 5.537, "c": 7.856, "alpha": 89.98, "beta": 89.73, "gamma": 90.06}, "sites": [["La", "2i", 0.0065, 0.4695, 0.248], ["La", "2i", 0.4951, 0.9717, 0.2476], ["Ni", "1a", 0, 0, 0], ["Fe", "1b", 0, 0, 0.5], ["Fe", "1e", 0.5, 0.5, 0], ["Fe", "1h", 0.5, 0.5, 0.5], ["O", "2i", 0.0723, 0.9872, 0.75], ["O", "2i", 0.2139, 0.7141, 0.4608], ["O", "2i", 0.2295, 0.7186, 0.0383], ["O", "2i", 0.2852, 0.2131, 0.4601], ["O", "2i", 0.2821, 0.2274, 0.0392], ["O", "2i", 0.4249, 0.4861, 0.7487]], "relaxed_in": "r²SCAN+U (U = 2.4 eV on Ni and 2.5 eV on Fe)", "starting_structure": "a calculated one from the Materials Project"}, "values": {"magnetic_order": "ferrimagnetic", "kind_of_order_is_decided_in_this_method": true, "net_moment_μB_per_formula_unit": 6.0, "magnetisation_T": 0.29, "site_moments_μB": {"Ni": 1.52, "Fe1": 3.88, "Fe2": 3.73, "Fe3": -3.91, "O1": 0.06, "O3": 0.06, "O5": 0.05}, "spin_polarisation_at_fermi_level_percent": 100, "whole_band_gap_of_the_insulating_spin_eV": 2.22, "list_of_orders": [{"order": "the ground state's order (spins opposed in none of the Fe2–Ni pairs at 3.92 Å, all of the Fe1–Fe3 pairs at 3.92 Å, none of the Fe1–Ni pairs at 3.93 Å and all of the Fe2–Fe3 pairs at 3.93 Å)", "energy_meV_per_magnetic_atom": -78}, {"order": "spins opposed in none of the Fe2–Ni pairs at 3.92 Å, all of the Fe1–Fe3 pairs at 3.92 Å, half of the Fe1–Ni pairs at 3.93 Å and half of the Fe2–Fe3 pairs at 3.93 Å", "energy_meV_per_magnetic_atom": -56}, {"order": "spins opposed in half of the Fe2–Ni pairs at 3.92 Å, half of the Fe1–Fe3 pairs at 3.92 Å, none of the Fe1–Ni pairs at 3.93 Å and all of the Fe2–Fe3 pairs at 3.93 Å", "energy_meV_per_magnetic_atom": -49}, {"order": "parallel spins", "energy_meV_per_magnetic_atom": 0}, {"order": "spins opposed in all of the Fe2–Ni pairs at 3.92 Å, all of the Fe1–Fe3 pairs at 3.92 Å, all of the Fe1–Ni pairs at 3.93 Å and all of the Fe2–Fe3 pairs at 3.93 Å", "energy_meV_per_magnetic_atom": 8.4}, {"order": "Fe opposed to Ni (spins opposed in all of the Fe2–Ni pairs at 3.92 Å, none of the Fe1–Fe3 pairs at 3.92 Å, all of the Fe1–Ni pairs at 3.93 Å and none of the Fe2–Fe3 pairs at 3.93 Å)", "energy_meV_per_magnetic_atom": 23}]}, "ground_state": {"method": "r²SCAN+U", "program": "dft", "energy_above_hull_meV_per_atom": 9}, "notes_on_the_results": {"notes": ["By their coarse meshes of k-points, the list's energies can be several meV off.", "Spins are opposed in all of the Fe1–Fe3 pairs at 3.92 Å and in none of the Fe2–Ni pairs at 3.92 Å. The pairs that O bridges at over 140° are Fe–O–Fe at 3.92 Å (156°), all opposed; and Fe–O–Ni at 3.92 Å (157 to 159°), all parallel.", "This is the lowest state found from 35 collinear starts. The list's distances and energies, per Ni or Fe atom, are from rougher runs with fewer k-points, on the structure relaxed from parallel spins. With the two compared states relaxed and with the full k-points, this state lies 90 meV per Ni or Fe atom below parallel spins. The list leaves out further states, from −47 up.", "The electrons with a U may settle in several states, and this is the lowest that a search found in this cell.", "The ground state's Fermi level lies about 1.0 eV below a gap of about 0.9 eV, with 1 hole between them for every 20 atoms. It is a half-metal, with its gap in the minority spin.", "The crystal comes out as a metal with its U, which suits insulators: a U favours moments, and an order of charges or orbitals that would open a gap can be missed."]}}